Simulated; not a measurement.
{"series": "A free film of antipolar orthorhombic (Pbca) Hf0.5Zr0.5O2 with (010) faces, 6 layers of cations thick, at its crystal's own lattice, with both faces ended alike", "what_changes": "the ending", "about": "These values are gathered from the members' own records, and the series may have further members that aren't given here. A pair of members is compared in the methods that have both. The methods disagree on it if two put it in opposite orders, each by more than any stated margin, and it's otherwise too close to tell if one is within that margin. Signs are counted likewise. A percentage is null where the mean size is within the margin. Agreement between methods doesn't show that they're right.", "quantities": [{"quantity": "the film's gap, in eV", "methods_and_checks": [{"for": ["bare"], "about": "Single points, in VASP unless another code is named, on r²SCAN+rVV10 structures that the learned potential PET-MAD searched, at 0 K with static nuclei. One-shot HSE06 is HSE06's energy and levels on r²SCAN+rVV10's orbitals, without self-consistency. The crystals' ionisation energies in HSE06, one-shot or self-consistent, against 9 from photoemission on oxides and GaN: 7% off on average (our mark is 10%), and 3 are too large in size; the changes between them are 71% off (mark 50%), and 24 of 27 go the right way. This missed our marks. A search with twice the effort, from another seed, found a lower form, by over 0.02 J/m², in 0 of 40 bare films that keep their phase. The largest gain was 0.00 J/m², or 0% of their mean surface energy. The records give the forms so found, but a film with no such start may have missed as much. One-shot gaps are wider than self-consistent ones by 10% in TiO2, 32% in CeO2, and within 5% of them in our other compounds that had both."}, {"for": ["2 × (H2O taken up) on each face", "5 × (H2O taken up) on each face", "2 × (HF taken up) on each face", "2 × (O replaced by NH) on each face"], "about": "Single points, in VASP unless another code is named, on r²SCAN+rVV10 structures that the learned potential PET-MAD searched, at 0 K with static nuclei. One-shot HSE06 is HSE06's energy and levels on r²SCAN+rVV10's orbitals, without self-consistency. The crystals' ionisation energies in HSE06, one-shot or self-consistent, against 9 from photoemission on oxides and GaN: 7% off on average (our mark is 10%), and 3 are too large in size; the changes between them are 71% off (mark 50%), and 24 of 27 go the right way. This missed our marks. A search with twice the effort, from another seed, found a lower form, by over 0.02 J/m², in 3 of 34 films with an ending or moved ions that keep their phase. The largest gain was 0.09 J/m², or 8% of their mean surface energy. The records give the forms so found, but a film with no such start may have missed as much. With hydrogen on the faces, the levels depend on which of several nearly tied arrangements is lowest. In 33 of our first 94 watered films with several forms, those within 0.1 eV of each other differed by over 0.5 eV in the vacuum's step, and by up to 1.9 eV, or 30% of an ionisation energy. One-shot gaps are wider than self-consistent ones by 10% in TiO2, 32% in CeO2, and within 5% of them in our other compounds that had both."}, {"for": ["2 × (O replaced by 2 F) on each face"], "about": "Single points, in VASP unless another code is named, on r²SCAN+rVV10 structures that the learned potential PET-MAD searched, at 0 K with static nuclei. One-shot HSE06 is HSE06's energy and levels on r²SCAN+rVV10's orbitals, without self-consistency. The crystals' ionisation energies in HSE06, one-shot or self-consistent, against 9 from photoemission on oxides and GaN: 7% off on average (our mark is 10%), and 3 are too large in size; the changes between them are 71% off (mark 50%), and 24 of 27 go the right way. This missed our marks. A search with twice the effort, from another seed, found a lower form, by over 0.02 J/m², in 3 of 34 films with an ending or moved ions that keep their phase. The largest gain was 0.09 J/m², or 8% of their mean surface energy. The records give the forms so found, but a film with no such start may have missed as much. One-shot gaps are wider than self-consistent ones by 10% in TiO2, 32% in CeO2, and within 5% of them in our other compounds that had both."}], "members": [{"member": "bare", "note": "A film that we count as having left this phase is 0.06 J/m² lower in r²SCAN+rVV10.", "r²SCAN+rVV10": 3.53, "one-shot HSE06": 4.74}, {"member": "2 × (H2O taken up) on each face", "note": "The bare film that its change counts from is only metastable, 0.06 J/m² over one that has left the phase, in r²SCAN+rVV10.", "r²SCAN+rVV10": 4.29, "one-shot HSE06": 5.51}, {"member": "5 × (H2O taken up) on each face", "note": "The bare film that its change counts from is only metastable, 0.06 J/m² over one that has left the phase, in r²SCAN+rVV10. Some of its molecules are on no cation, and its levels depend on how those are turned, so they aren't compared."}, {"member": "2 × (HF taken up) on each face", "note": "The bare film that its change counts from is only metastable, 0.06 J/m² over one that has left the phase, in r²SCAN+rVV10.", "r²SCAN+rVV10": 4.29, "one-shot HSE06": 5.52}, {"member": "2 × (O replaced by 2 F) on each face", "note": "The bare film that its change counts from is only metastable, 0.06 J/m² over one that has left the phase, in r²SCAN+rVV10.", "r²SCAN+rVV10": 4.33, "one-shot HSE06": 5.56}, {"member": "2 × (O replaced by NH) on each face", "note": "The bare film that its change counts from is only metastable, 0.06 J/m² over one that has left the phase, in r²SCAN+rVV10.", "r²SCAN+rVV10": 3.61, "one-shot HSE06": 4.69}], "agreement": {"margin": 0.05, "one-shot HSE06 against r²SCAN+rVV10": {"on_each_member's_sign": {"agree": 5, "disagree": 0}, "on_each_pair's_order": {"agree": 6, "disagree": 0, "too_close_to_tell": 4}, "mean_difference": 1.19, "mean_absolute_difference_as_percent_of_the_mean_size": 29.8, "mean_absolute_difference_in_changes_between_members_as_percent_of_their_mean_size": 14.0}}}, {"quantity": "the crystal's ionisation energy through the film's faces, as their mean, in eV", "methods_and_checks": [{"for": ["bare"], "about": "Single points, in VASP unless another code is named, on r²SCAN+rVV10 structures that the learned potential PET-MAD searched, at 0 K with static nuclei. One-shot HSE06 is HSE06's energy and levels on r²SCAN+rVV10's orbitals, without self-consistency. The crystals' ionisation energies in HSE06, one-shot or self-consistent, against 9 from photoemission on oxides and GaN: 7% off on average (our mark is 10%), and 3 are too large in size; the changes between them are 71% off (mark 50%), and 24 of 27 go the right way. This missed our marks. A search with twice the effort, from another seed, found a lower form, by over 0.02 J/m², in 0 of 40 bare films that keep their phase. The largest gain was 0.00 J/m², or 0% of their mean surface energy. The records give the forms so found, but a film with no such start may have missed as much. One-shot gaps are wider than self-consistent ones by 10% in TiO2, 32% in CeO2, and within 5% of them in our other compounds that had both."}, {"for": ["2 × (H2O taken up) on each face", "5 × (H2O taken up) on each face", "2 × (HF taken up) on each face", "2 × (O replaced by NH) on each face"], "about": "Single points, in VASP unless another code is named, on r²SCAN+rVV10 structures that the learned potential PET-MAD searched, at 0 K with static nuclei. One-shot HSE06 is HSE06's energy and levels on r²SCAN+rVV10's orbitals, without self-consistency. The crystals' ionisation energies in HSE06, one-shot or self-consistent, against 9 from photoemission on oxides and GaN: 7% off on average (our mark is 10%), and 3 are too large in size; the changes between them are 71% off (mark 50%), and 24 of 27 go the right way. This missed our marks. A search with twice the effort, from another seed, found a lower form, by over 0.02 J/m², in 3 of 34 films with an ending or moved ions that keep their phase. The largest gain was 0.09 J/m², or 8% of their mean surface energy. The records give the forms so found, but a film with no such start may have missed as much. With hydrogen on the faces, the levels depend on which of several nearly tied arrangements is lowest. In 33 of our first 94 watered films with several forms, those within 0.1 eV of each other differed by over 0.5 eV in the vacuum's step, and by up to 1.9 eV, or 30% of an ionisation energy. One-shot gaps are wider than self-consistent ones by 10% in TiO2, 32% in CeO2, and within 5% of them in our other compounds that had both."}, {"for": ["2 × (O replaced by 2 F) on each face"], "about": "Single points, in VASP unless another code is named, on r²SCAN+rVV10 structures that the learned potential PET-MAD searched, at 0 K with static nuclei. One-shot HSE06 is HSE06's energy and levels on r²SCAN+rVV10's orbitals, without self-consistency. The crystals' ionisation energies in HSE06, one-shot or self-consistent, against 9 from photoemission on oxides and GaN: 7% off on average (our mark is 10%), and 3 are too large in size; the changes between them are 71% off (mark 50%), and 24 of 27 go the right way. This missed our marks. A search with twice the effort, from another seed, found a lower form, by over 0.02 J/m², in 3 of 34 films with an ending or moved ions that keep their phase. The largest gain was 0.09 J/m², or 8% of their mean surface energy. The records give the forms so found, but a film with no such start may have missed as much. One-shot gaps are wider than self-consistent ones by 10% in TiO2, 32% in CeO2, and within 5% of them in our other compounds that had both."}], "members": [{"member": "bare", "note": "A film that we count as having left this phase is 0.06 J/m² lower in r²SCAN+rVV10.", "r²SCAN+rVV10": 8.66, "one-shot HSE06": 9.41}, {"member": "2 × (H2O taken up) on each face", "note": "The bare film that its change counts from is only metastable, 0.06 J/m² over one that has left the phase, in r²SCAN+rVV10.", "r²SCAN+rVV10": 7.22, "one-shot HSE06": 7.98}, {"member": "5 × (H2O taken up) on each face", "note": "The bare film that its change counts from is only metastable, 0.06 J/m² over one that has left the phase, in r²SCAN+rVV10. Some of its molecules are on no cation, and its levels depend on how those are turned, so they aren't compared."}, {"member": "2 × (HF taken up) on each face", "note": "The bare film that its change counts from is only metastable, 0.06 J/m² over one that has left the phase, in r²SCAN+rVV10.", "r²SCAN+rVV10": 7.79, "one-shot HSE06": 8.55}, {"member": "2 × (O replaced by 2 F) on each face", "note": "The bare film that its change counts from is only metastable, 0.06 J/m² over one that has left the phase, in r²SCAN+rVV10.", "r²SCAN+rVV10": 8.33, "one-shot HSE06": 9.08}, {"member": "2 × (O replaced by NH) on each face", "note": "The bare film that its change counts from is only metastable, 0.06 J/m² over one that has left the phase, in r²SCAN+rVV10.", "r²SCAN+rVV10": 7.81, "one-shot HSE06": 8.56}], "agreement": {"margin": 0.05, "one-shot HSE06 against r²SCAN+rVV10": {"on_each_member's_sign": {"agree": 5, "disagree": 0}, "on_each_pair's_order": {"agree": 9, "disagree": 0, "too_close_to_tell": 1}, "mean_difference": 0.754, "mean_absolute_difference_as_percent_of_the_mean_size": 9.5, "mean_absolute_difference_in_changes_between_members_as_percent_of_their_mean_size": 0.9}}}, {"quantity": "the mean surface stress, in N/m", "methods_and_checks": [{"for": ["bare"], "about": "Single points, in VASP unless another code is named, on r²SCAN+rVV10 structures that the learned potential PET-MAD searched, at 0 K with static nuclei. One-shot HSE06 is HSE06's energy and levels on r²SCAN+rVV10's orbitals, without self-consistency. It hasn't been checked against measurements. A search with twice the effort, from another seed, found a lower form, by over 0.02 J/m², in 0 of 40 bare films that keep their phase. The largest gain was 0.00 J/m², or 0% of their mean surface energy. The records give the forms so found, but a film with no such start may have missed as much."}, {"for": ["2 × (H2O taken up) on each face", "5 × (H2O taken up) on each face", "2 × (HF taken up) on each face", "2 × (O replaced by 2 F) on each face", "2 × (O replaced by NH) on each face"], "about": "Single points, in VASP unless another code is named, on r²SCAN+rVV10 structures that the learned potential PET-MAD searched, at 0 K with static nuclei. One-shot HSE06 is HSE06's energy and levels on r²SCAN+rVV10's orbitals, without self-consistency. It hasn't been checked against measurements. A search with twice the effort, from another seed, found a lower form, by over 0.02 J/m², in 3 of 34 films with an ending or moved ions that keep their phase. The largest gain was 0.09 J/m², or 8% of their mean surface energy. The records give the forms so found, but a film with no such start may have missed as much."}], "members": [{"member": "bare", "note": "A film that we count as having left this phase is 0.06 J/m² lower in r²SCAN+rVV10.", "r²SCAN+rVV10": -2.0}, {"member": "2 × (H2O taken up) on each face", "note": "The bare film that its change counts from is only metastable, 0.06 J/m² over one that has left the phase, in r²SCAN+rVV10.", "r²SCAN+rVV10": -0.98}, {"member": "5 × (H2O taken up) on each face", "note": "The bare film that its change counts from is only metastable, 0.06 J/m² over one that has left the phase, in r²SCAN+rVV10. Some of its molecules are on no cation, and its levels depend on how those are turned, so they aren't compared.", "r²SCAN+rVV10": -1.2}, {"member": "2 × (HF taken up) on each face", "note": "The bare film that its change counts from is only metastable, 0.06 J/m² over one that has left the phase, in r²SCAN+rVV10.", "r²SCAN+rVV10": -0.25}, {"member": "2 × (O replaced by 2 F) on each face", "note": "The bare film that its change counts from is only metastable, 0.06 J/m² over one that has left the phase, in r²SCAN+rVV10.", "r²SCAN+rVV10": -0.35}, {"member": "2 × (O replaced by NH) on each face", "note": "The bare film that its change counts from is only metastable, 0.06 J/m² over one that has left the phase, in r²SCAN+rVV10.", "r²SCAN+rVV10": -4.01}]}, {"quantity": "the mean surface energy of its two faces, against free H2O at 0 K, in J/m²", "methods_and_checks": ["Single points, in VASP unless another code is named, on r²SCAN+rVV10 structures that the learned potential PET-MAD searched, at 0 K with static nuclei. One-shot HSE06 is HSE06's energy and levels on r²SCAN+rVV10's orbitals, without self-consistency. r²SCAN+rVV10's adsorption energies of water, with no vibrations, against 10 heats measured on oxides' powders: 39% off on average (our mark is 25%), and 10 are too large in size; the changes between them are 59% off (mark 50%), and 26 of 33 go the right way. This missed our marks. r²SCAN+rVV10's adsorption energies of water and ammonia, with no vibrations, against 6 from thermal desorption off single faces of TiO2 and MgO: 24% off on average (our mark is 25%), and 5 are too large in size; the changes between them are 40% off (mark 50%), and 6 of 6 go the right way. This met our marks. r²SCAN+rVV10's surface energies with water, against 7 measured on powders: 62% off on average (our mark is 25%), and 0 are too large in size; the changes between them are 92% off (mark 50%), and 13 of 17 go the right way. This missed our marks. A search with twice the effort, from another seed, found a lower form, by over 0.02 J/m², in 3 of 34 films with an ending or moved ions that keep their phase. The largest gain was 0.09 J/m², or 8% of their mean surface energy. The records give the forms so found, but a film with no such start may have missed as much."], "members": [{"member": "2 × (H2O taken up) on each face", "note": "The bare film that its change counts from is only metastable, 0.06 J/m² over one that has left the phase, in r²SCAN+rVV10.", "r²SCAN+rVV10": 0.57, "r²SCAN": 0.42, "PBEsol": 0.379, "LDA": 0.331, "one-shot HSE06": 0.395}, {"member": "5 × (H2O taken up) on each face", "note": "The bare film that its change counts from is only metastable, 0.06 J/m² over one that has left the phase, in r²SCAN+rVV10. Some of its molecules are on no cation, and its levels depend on how those are turned, so they aren't compared.", "r²SCAN+rVV10": -0.276, "r²SCAN": -0.287, "PBEsol": -0.307, "LDA": -0.702, "one-shot HSE06": -0.128}], "agreement": {"margin": 0.02, "all methods": {"on_each_member's_sign": {"agree": 2, "disagree": 0}, "on_each_pair's_order": {"agree": 1, "disagree": 0}}, "r²SCAN against r²SCAN+rVV10": {"on_each_member's_sign": {"agree": 2, "disagree": 0}, "on_each_pair's_order": {"agree": 1, "disagree": 0}, "mean_difference": -0.0805, "mean_absolute_difference_as_percent_of_the_mean_size": 19.0, "mean_absolute_difference_in_changes_between_members_as_percent_of_their_mean_size": 16.4}, "PBEsol against r²SCAN+rVV10": {"on_each_member's_sign": {"agree": 2, "disagree": 0}, "on_each_pair's_order": {"agree": 1, "disagree": 0}, "mean_difference": -0.111, "mean_absolute_difference_as_percent_of_the_mean_size": 26.2, "mean_absolute_difference_in_changes_between_members_as_percent_of_their_mean_size": 18.9}, "LDA against r²SCAN+rVV10": {"on_each_member's_sign": {"agree": 2, "disagree": 0}, "on_each_pair's_order": {"agree": 1, "disagree": 0}, "mean_difference": -0.332, "mean_absolute_difference_as_percent_of_the_mean_size": 78.6, "mean_absolute_difference_in_changes_between_members_as_percent_of_their_mean_size": 22.1}, "one-shot HSE06 against r²SCAN+rVV10": {"on_each_member's_sign": {"agree": 2, "disagree": 0}, "on_each_pair's_order": {"agree": 1, "disagree": 0}, "mean_difference": -0.0135, "mean_absolute_difference_as_percent_of_the_mean_size": 38.2, "mean_absolute_difference_in_changes_between_members_as_percent_of_their_mean_size": 38.2}}}, {"quantity": "the film's energy over the compound's usual crystal, against free H2O at 0 K, in meV per cation", "methods_and_checks": ["Single points, in VASP unless another code is named, on r²SCAN+rVV10 structures that the learned potential PET-MAD searched, at 0 K with static nuclei. One-shot HSE06 is HSE06's energy and levels on r²SCAN+rVV10's orbitals, without self-consistency. r²SCAN+rVV10's adsorption energies of water, with no vibrations, against 10 heats measured on oxides' powders: 39% off on average (our mark is 25%), and 10 are too large in size; the changes between them are 59% off (mark 50%), and 26 of 33 go the right way. This missed our marks. r²SCAN+rVV10's adsorption energies of water and ammonia, with no vibrations, against 6 from thermal desorption off single faces of TiO2 and MgO: 24% off on average (our mark is 25%), and 5 are too large in size; the changes between them are 40% off (mark 50%), and 6 of 6 go the right way. This met our marks. r²SCAN+rVV10's surface energies with water, against 7 measured on powders: 62% off on average (our mark is 25%), and 0 are too large in size; the changes between them are 92% off (mark 50%), and 13 of 17 go the right way. This missed our marks. A search with twice the effort, from another seed, found a lower form, by over 0.02 J/m², in 3 of 34 films with an ending or moved ions that keep their phase. The largest gain was 0.09 J/m², or 8% of their mean surface energy. The records give the forms so found, but a film with no such start may have missed as much."], "members": [{"member": "2 × (H2O taken up) on each face", "note": "The bare film that its change counts from is only metastable, 0.06 J/m² over one that has left the phase, in r²SCAN+rVV10.", "r²SCAN+rVV10": 172.0, "r²SCAN": 151.7, "PBEsol": 141.0, "LDA": 114.2, "one-shot HSE06": 158.9}, {"member": "5 × (H2O taken up) on each face", "note": "The bare film that its change counts from is only metastable, 0.06 J/m² over one that has left the phase, in r²SCAN+rVV10. Some of its molecules are on no cation, and its levels depend on how those are turned, so they aren't compared.", "r²SCAN+rVV10": -51.3, "r²SCAN": -34.9, "PBEsol": -40.2, "LDA": -158.4, "one-shot HSE06": 21.0}], "agreement": {"margin": 3.0, "all methods": {"on_each_member's_sign": {"agree": 1, "disagree": 1}, "on_each_pair's_order": {"agree": 1, "disagree": 0}}, "r²SCAN against r²SCAN+rVV10": {"on_each_member's_sign": {"agree": 2, "disagree": 0}, "on_each_pair's_order": {"agree": 1, "disagree": 0}, "mean_difference": -1.95, "mean_absolute_difference_as_percent_of_the_mean_size": 16.4, "mean_absolute_difference_in_changes_between_members_as_percent_of_their_mean_size": 16.4}, "PBEsol against r²SCAN+rVV10": {"on_each_member's_sign": {"agree": 2, "disagree": 0}, "on_each_pair's_order": {"agree": 1, "disagree": 0}, "mean_difference": -9.95, "mean_absolute_difference_as_percent_of_the_mean_size": 18.9, "mean_absolute_difference_in_changes_between_members_as_percent_of_their_mean_size": 18.9}, "LDA against r²SCAN+rVV10": {"on_each_member's_sign": {"agree": 2, "disagree": 0}, "on_each_pair's_order": {"agree": 1, "disagree": 0}, "mean_difference": -82.5, "mean_absolute_difference_as_percent_of_the_mean_size": 73.8, "mean_absolute_difference_in_changes_between_members_as_percent_of_their_mean_size": 22.1}, "one-shot HSE06 against r²SCAN+rVV10": {"on_each_member's_sign": {"agree": 1, "disagree": 1}, "on_each_pair's_order": {"agree": 1, "disagree": 0}, "mean_difference": 29.6, "mean_absolute_difference_as_percent_of_the_mean_size": 38.2, "mean_absolute_difference_in_changes_between_members_as_percent_of_their_mean_size": 38.2}}}, {"quantity": "the energy of the change from the bare film, against free H2O at 0 K, in eV for each (H2O taken up)", "methods_and_checks": ["Single points, in VASP unless another code is named, on r²SCAN+rVV10 structures that the learned potential PET-MAD searched, at 0 K with static nuclei. One-shot HSE06 is HSE06's energy and levels on r²SCAN+rVV10's orbitals, without self-consistency. r²SCAN+rVV10's adsorption energies of water, with no vibrations, against 10 heats measured on oxides' powders: 39% off on average (our mark is 25%), and 10 are too large in size; the changes between them are 59% off (mark 50%), and 26 of 33 go the right way. This missed our marks. r²SCAN+rVV10's adsorption energies of water and ammonia, with no vibrations, against 6 from thermal desorption off single faces of TiO2 and MgO: 24% off on average (our mark is 25%), and 5 are too large in size; the changes between them are 40% off (mark 50%), and 6 of 6 go the right way. This met our marks. r²SCAN+rVV10's surface energies with water, against 7 measured on powders: 62% off on average (our mark is 25%), and 0 are too large in size; the changes between them are 92% off (mark 50%), and 13 of 17 go the right way. This missed our marks. A search with twice the effort, from another seed, found a lower form, by over 0.02 J/m², in 3 of 34 films with an ending or moved ions that keep their phase. The largest gain was 0.09 J/m², or 8% of their mean surface energy. The records give the forms so found, but a film with no such start may have missed as much."], "members": [{"member": "2 × (H2O taken up) on each face", "note": "The bare film that its change counts from is only metastable, 0.06 J/m² over one that has left the phase, in r²SCAN+rVV10.", "r²SCAN+rVV10": -2.408, "r²SCAN": -2.227, "PBEsol": -2.088, "LDA": -2.535, "one-shot HSE06": -2.003}, {"member": "5 × (H2O taken up) on each face", "note": "The bare film that its change counts from is only metastable, 0.06 J/m² over one that has left the phase, in r²SCAN+rVV10. Some of its molecules are on no cation, and its levels depend on how those are turned, so they aren't compared.", "r²SCAN+rVV10": -1.499, "r²SCAN": -1.338, "PBEsol": -1.27, "LDA": -1.668, "one-shot HSE06": -1.132}], "agreement": {"margin": 0.03, "all methods": {"on_each_member's_sign": {"agree": 2, "disagree": 0}, "on_each_pair's_order": {"agree": 1, "disagree": 0}}, "r²SCAN against r²SCAN+rVV10": {"on_each_member's_sign": {"agree": 2, "disagree": 0}, "on_each_pair's_order": {"agree": 1, "disagree": 0}, "mean_difference": 0.171, "mean_absolute_difference_as_percent_of_the_mean_size": 8.8, "mean_absolute_difference_in_changes_between_members_as_percent_of_their_mean_size": 2.2}, "PBEsol against r²SCAN+rVV10": {"on_each_member's_sign": {"agree": 2, "disagree": 0}, "on_each_pair's_order": {"agree": 1, "disagree": 0}, "mean_difference": 0.274, "mean_absolute_difference_as_percent_of_the_mean_size": 14.1, "mean_absolute_difference_in_changes_between_members_as_percent_of_their_mean_size": 10.0}, "LDA against r²SCAN+rVV10": {"on_each_member's_sign": {"agree": 2, "disagree": 0}, "on_each_pair's_order": {"agree": 1, "disagree": 0}, "mean_difference": -0.148, "mean_absolute_difference_as_percent_of_the_mean_size": 7.6, "mean_absolute_difference_in_changes_between_members_as_percent_of_their_mean_size": 4.6}, "one-shot HSE06 against r²SCAN+rVV10": {"on_each_member's_sign": {"agree": 2, "disagree": 0}, "on_each_pair's_order": {"agree": 1, "disagree": 0}, "mean_difference": 0.386, "mean_absolute_difference_as_percent_of_the_mean_size": 19.8, "mean_absolute_difference_in_changes_between_members_as_percent_of_their_mean_size": 4.2}}}]}